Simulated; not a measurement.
{"material": "P4₁32 Nb₃Al₂C(100) on Fm-3m TbTe(100)", "family": "joints between two conductors", "design": {"substrate": "TbTe", "film": "Nb3Al2C", "fit": 1}, "method": "One abrupt interface between two stoichiometric slabs in vacuum, at 0 K, with the film strained to the substrate. Indices are on the axes of each space group's standard setting. Each crystal was relaxed beforehand in r²SCAN+rVV10 in VASP. The learned potential PET-MAD ranked its faces and endings, and with D3 chose the arrangement, and but for magnetic metals and some other magnets set the film's thinning and inner displacements and each slab's far face, which DFT holds as they are. r²SCAN+rVV10 in our DFT code (PAW, 480 eV, dipole correction) relaxed up to 6 Å on each side of the interface, and the same atoms of each slab alone, for up to three pairs of endings. The values are those of the pair with the highest work of separation less the cost of its two cuts, which is the potential's less what the bare slabs gain in DFT.", "check_against_measurements": {"summary": "The works were compared with published values for 30 pairs. The 6 pairs of solid elements, whose values rest on estimated surface energies, were 0.27 J/m² off (root mean square), but the 24 of a metal on a carbide, nitride or boride, mostly measured as liquid drops and then raised by 28% (the median by which the solid metals' calculated surface energies exceed their liquids' measured surface tensions), were 1.3 J/m² too high on average, and their differences hardly beat predicting none (1.15 against 1.26 J/m²). The work functions of 41 faces, nearly all of elements, were 0.31 eV off, and 0.11 eV too low on average. Works between other compounds, and the distance, are unchecked. About a fifth of the library was added after this comparison: most of its magnets, ordered alloys and semimetals, every crystal of over 24 atoms, and those with Pr, Nd or a noble gas.", "properties": {"work of separation": {"bar": "missed, with an error in a change of 1.18 J/m², against a bar of 0.45 and 1.44 for predicting no change", "least_change_taken_as_resolved": "1.45 J/m²"}, "contact potential": {"bar": "missed, with an error in a change of 0.41 eV, against a bar of 0.30 and 0.82 for predicting no change", "least_change_taken_as_resolved": "0.45 eV"}}}, "known_limit": "Where our DFT code holds a lanthanide's 4f shell in the core, it uses pslibrary's PAW files with an added f projector. That projector was set by agreement with VASP, so a repeat in VASP isn't wholly independent.", "warnings": ["The 4f electrons of Tb are held in the core, as for a trivalent atom, by pslibrary's PAW files with an added f projector that was set by agreement with VASP.", "Nothing tests how far the two crystals would react in time, or whether this interface could be grown. Other faces, endings or oxygen contents can give very different values."], "caution": "Some of these results are doubtful; see the notes after them.", "substrate": {"formula": "TbTe", "space_group": "Fm-3m", "lattice_lengths_A": [6.145, 6.145, 6.145], "face": "(100)", "cells_in_the_ending": 1, "outer_planes_before_relaxing": "TbTe, TbTe at 3.1 Å", "on_the_relaxed_bare_face": "each element's outermost atom lies at a depth of 0.0 Å for Te and 0.7 Å for Tb", "bare_work_function_eV": 3.31}, "film": {"formula": "Nb3Al2C", "space_group": "P4_132", "lattice_lengths_A": [7.081, 7.081, 7.081], "face": "(100)", "cells_in_the_ending": 1, "outer_planes_before_relaxing": "NbAl, NbC at 0.6 Å, NbAl at 1.0 Å, NbAl at 1.9 Å", "on_the_relaxed_bare_face": "each element's outermost atom lies at a depth of 0.0 Å for Nb, 0.0 Å for Al and 0.5 Å for C", "note": "The lattice lengths are the unstrained crystal's, and the bare levels the strained film's.", "bare_work_function_eV": 3.92}, "fit": "2 cells of Nb₃Al₂C(100) on 5 of TbTe(100), with [01-1] along [01-3], in 94.4 Å² and 124 atoms; the film is strained by −3.0% and −3.0% in the plane and +2.4% along its normal", "values": {"work_of_separation_J_per_m2": 1.86, "shortest_distance_across_A": 2.39, "contact_potential_eV": 0.61}, "standard_errors": {"work_of_separation_J_per_m2": 0.02, "contact_potential_eV": 0.1, "shortest_distance_across_A": 0.03}, "definitions": {"work_of_separation_J_per_m2": "The energy to part the interface into two relaxed slabs, with the film still strained.", "shortest_distance_across_A": "The shortest distance between an atom of the substrate and one of the film.", "contact_potential_eV": "The film's work function less the substrate's, on the bare faces that join.", "standard_errors": "Rough allowances for tied endings, a field in a slab, charge in r²SCAN's bands or a semimetal's gap on the k-mesh. They aren't statistical, and leave out the method's own error."}, "search": ["the learned potential PET-MAD, with D3's dispersion, relaxed 48 placings of 3 pairs of endings, and has a work of separation of 1.93 J/m² for this one", "TbTe ends, before relaxing and in one cell of its face, in TbTe, TbTe at 3.1 Å", "Nb₃Al₂C ends, before relaxing and in one cell of its face, in NbAl, NbC at 0.6 Å, NbAl at 1.0 Å, NbAl at 1.9 Å", "Nb₃Al₂C is chiral, and the search may have laid it in either hand", "the potential has no spin, and was given Y in place of Tb"], "other_endings": ["in the same DFT with Nb₃Al₂C ending in NbC, NbAl at 0.5 Å, NbAl at 1.3 Å, NbC at 1.8 Å, which ranks 0.01 J/m² behind: contact potential +0.81 eV and work of separation 1.83 J/m², with a bare work function of 4.11 eV for Nb₃Al₂C and C–Tb nearest across (its joined cell's furthest atom, of Tb, moved 1.54 Å; less sure, for a rearranged joined cell)", "in the same DFT with Nb₃Al₂C ending in NbAl, NbAl at 0.9 Å, NbC at 1.4 Å, NbAl at 1.9 Å, which ranks 0.26 J/m² behind: contact potential +0.82 eV and work of separation 1.57 J/m², with a bare work function of 4.12 eV for Nb₃Al₂C and C–Tb nearest across (its joined cell's furthest atom, of Tb, moved 1.46 Å; less sure, for a rearranged joined cell)", "another pair of endings ties with the first, in this ranking or in the potential's alone, so its values could have come first"], "bonding": "shortest distance across 2.39 Å (C–Tb, the film's atom first); contacts within 1.17 times their covalent radii and 0.7 Å of both atoms' shortest: C–Tb 3.2 per nm² at 2.39–2.59 Å, Al–Tb 7.4 per nm² at 2.87–3.30 Å, Nb–Te 7.4 per nm² at 2.93–3.43 Å, Nb–Tb 9.5 per nm² at 3.01–3.44 Å", "structure": {"cell_A": [[4.345, 8.691, 0.0], [-8.691, 4.345, 0.0], [0.0, 0.0, 38.4]], "symbols": "Tb Te Tb Te Tb Te Tb Te Tb Te Tb Te Tb Te Tb Te Tb Te Tb Te Tb Te Tb Te Tb Te Tb Te Tb Te Tb Te Tb Te Tb Te Tb Te Tb Te Nb Al Nb C Al Nb Nb Al Nb C Al Nb Nb Al Nb C Al Nb Nb Al Nb C Al Nb Nb Al Nb C Al Nb Nb Al Nb C Al Nb Nb Al Nb C Al Nb Nb Al Nb C Al Nb Nb Al Nb C Al Nb Nb Al Nb C Al Nb Nb Al Nb C Al Nb Nb Al Nb C Al Nb Nb Al Nb C Al Nb Nb Al Nb C Al Nb", "substrate_atoms": 40, "positions_from_the_learned_potential_A": [[-2.16, 6.48, 7.92], [-4.33, 4.3, 7.29], [-4.33, 4.3, 10.4], [-2.15, 6.48, 10.85], [-2.17, 6.52, 14.18], [-4.35, 4.4, 13.7], [-4.72, 5.28, 18.18], [-1.69, 6.7, 17.32], [-2.16, 10.82, 7.92], [-4.33, 8.65, 7.29], [-4.33, 8.65, 10.4], [-2.15, 10.82, 10.85], [-2.15, 10.9, 13.98], [-4.28, 8.67, 13.66], [-3.63, 8.84, 17.79], [-1.79, 11.31, 17.01], [-6.5, 6.48, 7.92], [-4.33, 12.99, 7.29], [-4.33, 12.99, 10.4], [-6.5, 6.48, 10.85], [-6.54, 6.57, 13.78], [-4.35, 13.02, 13.81], [-8.61, 4.37, 17.26], [-6.74, 6.74, 16.69], [2.19, 6.48, 7.92], [0.02, 4.3, 7.29], [0.02, 4.3, 10.4], [2.19, 6.48, 10.85], [2.14, 6.49, 13.79], [-0.08, 4.35, 13.75], [-0.44, 4.07, 16.98], [2.69, 5.96, 16.64], [-2.16, 2.13, 7.92], [0.02, 8.65, 7.29], [0.02, 8.65, 10.4], [-2.15, 2.13, 10.85], [-2.24, 2.16, 13.87], [-0.03, 8.66, 13.69], [1.16, 7.84, 18.29], [-2.46, 1.79, 16.79], [-3.63, 3.37, 31.11], [0.15, 9.32, 31.05], [-6.3, 4.43, 30.42], [-1.79, 2.94, 30.62], [-4.06, 6.06, 30.31], [-0.14, 1.78, 30.09], [-1.67, 4.72, 29.41], [-1.07, 10.78, 29.25], [-2.63, 2.06, 28.77], [-1.18, 6.79, 28.89], [-4.3, 4.3, 28.41], [0.13, 8.41, 28.24], [-2.9, 6.76, 27.61], [-0.27, 3.03, 27.44], [-0.24, 5.84, 27.06], [1.59, 9.48, 27.01], [-2.46, 4.13, 26.61], [-0.08, 10.76, 26.43], [-4.93, 5.52, 25.79], [-7.72, 6.0, 25.63], [-1.83, 1.68, 25.22], [-5.52, 3.52, 25.22], [-2.3, 5.97, 24.81], [-0.23, 4.02, 24.66], [-3.7, 3.53, 24.0], [0.17, 9.41, 23.84], [-6.36, 4.45, 23.38], [-1.66, 2.95, 23.44], [-4.14, 6.14, 22.95], [-0.0, 1.66, 22.82], [-1.67, 4.74, 22.21], [-1.07, 10.83, 22.06], [-2.62, 2.08, 21.7], [-1.14, 6.76, 21.6], [-4.32, 4.3, 21.13], [0.11, 8.44, 21.13], [-2.95, 6.82, 20.35], [-0.11, 2.91, 20.08], [-0.31, 5.72, 19.91], [1.56, 9.58, 19.87], [-2.38, 3.98, 19.54], [-0.03, 10.75, 19.3], [-5.81, 9.89, 31.11], [-6.37, 7.15, 31.05], [0.21, 6.61, 30.42], [-3.96, 9.46, 30.62], [2.45, 8.24, 30.31], [-2.31, 8.3, 30.09], [-3.85, 11.24, 29.41], [1.11, 4.26, 29.25], [-4.8, 8.57, 28.77], [-7.7, 4.62, 28.89], [2.21, 6.47, 28.41], [-6.38, 6.23, 28.24], [3.62, 8.93, 27.61], [-2.45, 9.55, 27.44], [-6.76, 3.66, 27.06], [-4.93, 7.3, 27.01], [-4.64, 10.65, 26.61], [2.1, 4.24, 26.43], [1.59, 7.7, 25.79], [-1.2, 8.17, 25.63], [-4.0, 8.2, 25.22], [1.0, 5.69, 25.22], [-4.48, 12.49, 24.81], [-2.43, 10.54, 24.66], [2.81, 5.67, 23.99], [-6.33, 7.23, 23.8], [0.14, 6.6, 23.4], [-3.89, 9.44, 23.39], [2.37, 8.31, 23.02], [-2.2, 8.19, 22.86], [-3.88, 11.3, 22.23], [1.12, 4.22, 21.97], [-4.78, 8.61, 21.49], [-7.63, 4.63, 21.53], [2.11, 6.48, 21.19], [-6.28, 6.24, 20.91], [3.46, 8.93, 20.43], [-2.37, 9.54, 20.34], [-6.76, 3.56, 19.89], [-4.88, 7.39, 19.51], [-4.73, 10.83, 19.52], [2.14, 4.31, 19.19]], "relaxed_positions_A": [[-2.16, 6.48, 7.92], [-4.33, 4.3, 7.29], [-4.33, 4.3, 10.4], [-2.15, 6.48, 10.85], [-2.13, 6.52, 14.0], [-4.31, 4.38, 13.69], [-4.7, 5.32, 18.21], [-1.74, 6.64, 17.2], [-2.16, 10.82, 7.92], [-4.33, 8.65, 7.29], [-4.33, 8.65, 10.4], [-2.15, 10.82, 10.85], [-2.1, 10.9, 13.95], [-4.27, 8.69, 13.69], [-3.61, 8.85, 17.77], [-1.78, 11.36, 17.01], [-6.5, 6.48, 7.92], [-4.33, 12.99, 7.29], [-4.33, 12.99, 10.4], [-6.5, 6.48, 10.85], [-6.48, 6.54, 13.8], [-4.32, 13.02, 13.81], [-8.64, 4.37, 17.27], [-6.74, 6.76, 16.73], [2.19, 6.48, 7.92], [0.02, 4.3, 7.29], [0.02, 4.3, 10.4], [2.19, 6.48, 10.85], [2.17, 6.51, 13.82], [-0.03, 4.32, 13.74], [-0.49, 4.0, 16.99], [2.69, 5.96, 16.68], [-2.16, 2.13, 7.92], [0.02, 8.65, 7.29], [0.02, 8.65, 10.4], [-2.15, 2.13, 10.85], [-2.21, 2.13, 13.86], [-0.01, 8.66, 13.66], [1.08, 7.83, 18.3], [-2.52, 1.76, 16.81], [-3.65, 3.35, 31.15], [0.13, 9.3, 31.09], [-6.31, 4.42, 30.45], [-1.8, 2.92, 30.66], [-4.07, 6.04, 30.35], [-0.15, 1.76, 30.12], [-1.68, 4.7, 29.44], [-1.08, 10.76, 29.29], [-2.64, 2.04, 28.81], [-1.19, 6.77, 28.93], [-4.32, 4.28, 28.45], [0.12, 8.39, 28.27], [-2.91, 6.74, 27.64], [-0.28, 3.02, 27.48], [-0.26, 5.82, 27.09], [1.58, 9.46, 27.05], [-2.47, 4.11, 26.65], [-0.09, 10.74, 26.47], [-4.94, 5.5, 25.83], [-7.73, 5.98, 25.66], [-1.84, 1.66, 25.25], [-5.53, 3.5, 25.26], [-2.31, 5.95, 24.85], [-0.24, 4.0, 24.68], [-3.7, 3.52, 24.03], [0.17, 9.4, 23.87], [-6.36, 4.44, 23.4], [-1.67, 2.92, 23.45], [-4.15, 6.12, 22.97], [-0.02, 1.65, 22.82], [-1.68, 4.73, 22.24], [-1.07, 10.81, 22.09], [-2.65, 2.07, 21.69], [-1.11, 6.74, 21.63], [-4.33, 4.28, 21.14], [0.1, 8.42, 21.12], [-2.94, 6.81, 20.4], [-0.12, 2.89, 20.07], [-0.35, 5.7, 19.87], [1.55, 9.57, 19.87], [-2.4, 3.99, 19.57], [-0.04, 10.76, 19.28], [-5.82, 9.87, 31.15], [-6.38, 7.13, 31.09], [0.2, 6.59, 30.45], [-3.98, 9.44, 30.66], [2.44, 8.22, 30.35], [-2.32, 8.28, 30.12], [-3.86, 11.22, 29.44], [1.09, 4.24, 29.29], [-4.81, 8.56, 28.81], [-7.71, 4.6, 28.93], [2.2, 6.45, 28.45], [-6.39, 6.22, 28.27], [3.61, 8.91, 27.64], [-2.46, 9.53, 27.48], [-6.77, 3.64, 27.09], [-4.94, 7.29, 27.05], [-4.65, 10.63, 26.65], [2.09, 4.22, 26.47], [1.58, 7.68, 25.83], [-1.22, 8.15, 25.66], [-4.02, 8.18, 25.25], [0.99, 5.67, 25.26], [-4.49, 12.47, 24.85], [-2.44, 10.53, 24.69], [2.81, 5.66, 24.01], [-6.34, 7.22, 23.83], [0.14, 6.6, 23.45], [-3.89, 9.42, 23.41], [2.36, 8.29, 23.03], [-2.22, 8.18, 22.88], [-3.88, 11.28, 22.24], [1.1, 4.21, 21.98], [-4.8, 8.61, 21.54], [-7.63, 4.6, 21.55], [2.09, 6.47, 21.18], [-6.3, 6.22, 20.93], [3.47, 8.93, 20.45], [-2.37, 9.54, 20.34], [-6.76, 3.54, 19.9], [-4.87, 7.44, 19.54], [-4.73, 10.81, 19.54], [2.14, 4.31, 19.19]], "largest_force_eV_per_A": 0.027}, "notes_on_the_results": {"warnings": ["The joined cell has rearranged, moving an atom of Tb in TbTe by 2.0 Å, and another search could end elsewhere."]}, "run_times": ["structure search with the learned potential PET-MAD and D3 (124 atoms): 394 s on 16 vCPUs (AMD EPYC).", "r²SCAN+rVV10 relaxation of a slab in our DFT code, 7 runs (40 to 124 atoms): 57 to 337 s each on 16 vCPUs (Intel Xeon).", "r²SCAN+rVV10 single point of a slab in our DFT code, 7 runs (40 to 124 atoms): 65 to 551 s each on 16 vCPUs (Intel Xeon)."]}